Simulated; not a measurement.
{"formula": "RbUS2", "space_group": "R-3m", "property": "electric field gradients and quadrupole couplings", "method": {"name": "r²SCAN+rVV10", "program": "dft", "known_error": "In our tests on 74 crystals, none a known magnet or with a U, 83 quadrupole couplings lay typically 10% from the measured ones, but small ones can be far off, and in four salts with nearly degenerate d orbitals Fe's Mössbauer splittings were mostly 1.6 to 3 times too large."}, "notes": ["The gradients are for atoms at rest. Vzz is the tensor's principal value of largest size. A coupling is the size of eQVzz/h, for the isotope's tabulated quadrupole moment Q (Stone, IAEA, INDC(NDS)-0833, 2021).", "Spin–orbit coupling is left out, which can move the gradients at and beside U. In our tests it moved some heavy elements' by next to nothing, and Bi's in Bi₂Se₃ by over half.", "The gradients are those of the magnetic state, whose order, uneven filling of the orbitals or slight distortion can give a site a gradient or an asymmetry that the structure's symmetry forbids. Where it makes a site's atoms differ, the largest is given. An NQR line leaves out the hyperfine field of that order, which would split it.", "The remaining notes are on the crystal's structure and ground state.", "A partly filled 5f shell has several states in r²SCAN, and a calculation can end in one that is up to 0.1 eV per atom above the lowest, with another gap and another ranking of the magnetic orders.", "The ground state's moments on uranium are the spins alone, without the orbital moments that spin–orbit coupling brings. The real moments on uranium, and their order, may be quite different, or they may vanish.", "r²SCAN puts the filled 5f levels of uranium too high and the empty ones too low, which can close a gap, and then makes its magnetic order unreliable.", "r²SCAN+rVV10 can give a metal moments that are too large, or that the real one lacks, and can choose the wrong order."], "caution": "Some of these results are doubtful; see the notes after them.", "structure": {"cell": {"a": 4.125, "c": 23}, "sites": [["Rb", "3a", 0, 0, 0], ["U", "3b", 0, 0, 0.5], ["S", "6c", 0, 0, 0.233]], "relaxed_in": "r²SCAN+rVV10", "starting_structure": "a calculated one from the Alexandria database"}, "values": {"sites": {"Rb": {"Vzz_1e21_V_per_m2": -5.98, "asymmetry": 0.0, "Vzz_axis": "along c", "isotope": "87Rb", "quadrupole_coupling_size_MHz": 19.3, "highest_NQR_line_MHz": 9.66}, "U": {"Vzz_1e21_V_per_m2": null}, "S": {"Vzz_1e21_V_per_m2": 0.15, "asymmetry": 0.0, "isotope": "33S", "quadrupole_coupling_size_MHz": 0.256, "highest_NQR_line_MHz": 0.128}}}, "ground_state": {"method": "r²SCAN+rVV10", "program": "dft", "energy_above_hull_meV_per_atom": null, "magnetic_order": "ferromagnetic", "kind_of_order_is_decided_in_this_method": false}, "notes_on_the_results": {"notes": ["In 10²¹ V/m², Vzz comes out as +10.6 (asymmetry 0.00) at U. That isn't given as a value, since the f shell may be partly filled, and this calculation can't be relied on for which of its orbitals are filled.", "At S, a coarser mesh of k-points may change the gradient by up to a quarter, or by 0.04 × 10²¹ V/m² where it is small.", "The remaining notes are on the crystal's structure and ground state.", "The magnetic order is undecided, since the lowest states are too close to rank with confidence.", "The ground state's bands, in r²SCAN+rVV10, touch or overlap only slightly, and that functional can close a real gap.", "The f electrons can settle in several states here, and a plain start needn't reach the lowest. So after a first relaxation and search of the magnetic orders, the DFT code searched for it, on coarse settings and with no symmetry imposed. The r²SCAN+rVV10 structure and order were then found again, starting from that search's orbitals, which may have less symmetry than the structure that is given. A lower state may still exist, as in a larger cell. The crystal isn't compared with competing phases, since their orbitals weren't searched in that way. The ground state wasn't run with spin–orbit coupling, since such a run can't be started from chosen orbitals here."]}, "run_times": {"this_property": ["r²SCAN+rVV10 single point with electric field gradients, 2 runs (4 atoms, spin-polarised): 11 min (4,000 k-points) and 22 min (10,584 k-points) on 16 vCPUs (Intel Xeon)."]}}